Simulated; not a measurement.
{"formula": "FeGe(BO3)2", "space_group": "P-1", "property": "band gap and magnetic moments under pressure", "method": {"name": "r²SCAN+U (U = 2.5 eV on Fe), from cells of slightly less and more volume with the shape and atoms relaxed, at 0 K", "program": "dft", "known_error": "In our tests of r²SCAN on nine mostly stiff crystals without moments, the gap's dE/d ln V was on average 1.0 eV from the measured one and its dE/dP 7 meV per GPa, though a soft crystal's error per GPa can be many times that, and those tests say nothing of a magnet's slopes."}, "notes": ["The remaining notes are on the crystal's structure and ground state.", "The crystal's structure is within 0.1 Å of space group R-3.", "In our tests on oxides, the gap in r²SCAN with a U missed measured ones by 0.5 eV on average, and was about as often too wide as too narrow.", "r²SCAN+U can choose the wrong magnetic order, or give one to a crystal that really has none.", "With a U, an order of the d orbitals can distort a crystal far more than it really does."], "caution": "Some of these results are doubtful; see the notes after them.", "values": {"gap_slope_with_pressure_meV_per_GPa": null, "gap_slope_with_log_volume_eV": null, "least_direct_gap_slope_with_log_volume_eV": -3.02, "log_moment_slope_with_log_volume": 0.01, "hydrostatic_bulk_modulus_GPa": 170}, "structure": {"cell": {"a": 4.593, "b": 4.599, "c": 5.547, "alpha": 90.24, "beta": 114.19, "gamma": 119.76}, "sites": [["Fe", "1a", 0, 0, 0], ["Ge", "1g", 0, 0.5, 0.5], ["B", "2i", 0.48, 0.2399, 0.7214], ["O", "2i", 0.1995, 0.9318, 0.7286], ["O", "2i", 0.2049, 0.7321, 0.273], ["O", "2i", 0.4559, 0.526, 0.727]], "relaxed_in": "r²SCAN+U (U = 2.5 eV on Fe)", "starting_structure": "a calculated one from the Alexandria database"}, "ground_state": {"method": "r²SCAN+U", "program": "dft", "energy_above_hull_meV_per_atom": 0, "band_gap_eV": 3.3, "magnetic_order": "antiferromagnetic"}, "notes_on_the_results": {"notes": ["With 2% less and more volume (steps of 0.02 in ln V), and the shape and atoms relaxed, in the same magnetic order, the pressure changes by +3.56 and −3.23 GPa, which is a bulk modulus of 170 GPa. Each 1% of volume changes a by 0.20%, b by 0.22% and c by 0.46%, and the angles too.", "The r²SCAN+U gap changes by −19 meV when squeezed and by −54 meV when stretched. Those make no single slope, as the bottom of the conduction bands moves to another k-point when stretched. The squeezed side alone gives a dE/d ln V of 0.97 eV and the stretched side −2.70, and neither counts as a result.", "The least direct gap changes by +60 meV when squeezed and by −61 meV when stretched, so its dE/d ln V is −3.02 eV and its dE/dP is 17.8 meV per GPa.", "The integral of the spin density's size, which is 0.40 μB per atom, changes by −0.03% when squeezed and by +0.02% when stretched, so d ln m/d ln V is 0.01.", "The remaining notes are on the crystal's structure and ground state.", "The crystal's relaxation began in space group R-3 with 10 atoms in the primitive cell, and didn't keep that symmetry."]}, "run_times": {"this_property": ["r²SCAN+U relaxation in a fixed cell, 9 runs (20 atoms, 224 k-points, spin-polarised): from 23 s (1 step) to 87 s (5 steps) on 16 vCPUs (AMD EPYC), summing to 9.5 min.", "r²SCAN+U single point with band energies, 3 runs (20 atoms, 224 k-points, spin-polarised): from 26 s (bands at 110 k-points) to 40 s (bands at 93 k-points) on 16 vCPUs (AMD EPYC), summing to 1.7 min.", "Together these used 3.0 vCPU-hours."]}}